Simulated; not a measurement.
{"formula": "KAuI6", "space_group": "P-1", "property": "relaxed structure and formation energy", "method": {"name": "r²SCAN+rVV10", "program": "dft"}, "notes": ["The values with spin–orbit coupling rest on a further run, with no atom moved. All the others leave it out.", "The hull is built from a list of measured and predicted phases of these elements, in the same method. Most of those were relaxed by a learned potential and then loosely by DFT, which in a few left the potential's cell as it was.", "In our tests the cohesive energies of 22 transition metals missed by 0.4 eV per atom on average, and a compound carries its elements' errors in proportion.", "A label such as I1 counts that element's sites, in the structure's order.", "The formation energy is relative to bcc K, fcc Au and solid I₂.", "Our list of phases has no other structure of this formula, so none was compared.", "With spin–orbit coupling a gap in r²SCAN+rVV10 is usually too narrow, so it needn't be nearer the real one than the gap without."], "caution": "Some of these results are doubtful; see the notes after them.", "structure": {"cell": {"a": 5.605, "b": 8.042, "c": 7.585, "alpha": 97.65, "beta": 105.49, "gamma": 94.06}, "sites": [["K", "1a", 0, 0, 0], ["Au", "1e", 0.5, 0.5, 0], ["I", "2i", 0.2147, 0.1161, 0.5729], ["I", "2i", 0.2588, 0.6291, 0.2346], ["I", "2i", 0.4077, 0.7542, 0.8116]], "relaxed_in": "r²SCAN+rVV10", "before_relaxation": {"source": "a calculated one from the Alexandria database", "space_group": "P-1", "cell": {"a": 5.211, "b": 8.263, "c": 9.134, "alpha": 93, "beta": 103.17, "gamma": 92.9}, "sites": [["K", "1a", 0, 0, 0], ["Au", "1e", 0.5, 0.5, 0], ["I", "2i", 0.1979, 0.107, 0.5919], ["I", "2i", 0.2919, 0.6542, 0.2073], ["I", "2i", 0.4128, 0.7517, 0.823]]}}, "values": {"formation_energy_eV_per_atom": -0.451, "energy_above_hull_meV_per_atom": 10, "cohesive_energy_eV_per_atom": 2.13, "band_gap_eV": 0.84, "gap_is_direct": false, "least_direct_gap_eV": 1.1, "density_g_per_cm3": 5.1, "volume_Å3_per_atom": 40.56, "magnetic_order": "none", "formation_energy_with_spin_orbit_eV_per_atom": -0.444, "band_gap_with_spin_orbit_eV": 0.73, "least_direct_gap_with_spin_orbit_eV": 1.01, "dimensions_of_bonding": 3, "is_polar": false, "nearest_neighbours_Å": {"Au–I": 2.65, "I–I": 2.81, "K–I": 3.57}, "neighbours": {"K": "10 I at 3.57 to 4.14 Å [2 more I at 4.95 Å]", "Au": "4 I (2 at 2.65 and 2 at 2.66 Å) [AuI₄ square]", "I1": "2 I at 2.81 and 3.33 Å (176° apart) and 2 K at 3.94 and 4.14 Å", "I2": "1 Au at 2.66 Å, 1 I at 3.33 Å (Au–I–I 85°) and 1 K at 3.85 Å", "I3": "1 Au at 2.65 Å and 2 K at 3.57 and 3.58 Å"}, "lowest_mixture_of_other_formulas": [{"formula": "KAuI4", "space_group": "P2_1/c", "share_of_atoms": 0.75, "formation_energy_eV_per_atom": -0.615, "structure_is_from": "the Materials Project"}, {"formula": "I2", "share_of_atoms": 0.25}], "energy_above_that_mixture_meV_per_atom": 10}, "notes_on_the_results": {"notes": ["DFT reaches this structure both by itself and after a learned potential has taken the relaxation's first steps. No distortion of lower symmetry was looked for, except any that an order of spins or orbitals brings, so the crystal may be unstable against one.", "The crystal's relaxation moved far from the starting structure.", "No moments survive from a start with parallel spins.", "The band gap is indirect, from the zone-boundary point k = (0.5, −0.5, 0) to a point near k = (−0.09, 0.37, 0.44). The least direct gap lies at a point near k = (−0.07, 0.42, 0.36). Here k is in the reciprocal axes of the conventional cell.", "In our tests on compounds of Rh, Ir, Pd, Pt or Au with oxygen or a halogen, so narrow a gap in r²SCAN+rVV10 was typically 45 to 65% narrower than HSE06's, which may itself be too wide."], "on_the_method": {"known_error": "On compounds with a large volume per atom in our tests, it missed measured formation enthalpies by 0.06 eV per atom and volumes by 1.7% on average. Its competing phases and elements may have used any of our builds. Put on one zero, their energies agreed within 0.13 meV per atom in nine of ten, but about one magnetic run in fifty ended in another state."}}, "run_times": {"relaxation_and_ground_state": ["The learned potential PET-MAD, first guess at the structure, which DFT may not use (8 atoms): 10 s on 4 vCPUs (Intel Xeon).", "r²SCAN+rVV10 single point, 3 runs (8 atoms): from 16 s (45 k-points) to 31 s (30 k-points, spin-polarised) on 4 vCPUs (Intel Xeon), summing to 76 s.", "r²SCAN+rVV10 single point, 2 runs (8 atoms, 192 k-points): 18 to 22 s each on 16 vCPUs (Intel Xeon).", "r²SCAN+rVV10 relaxation, 7 runs (8 atoms): from 6 s (30 k-points, 2 steps) to 40 s (30 k-points, 17 steps) on 16 vCPUs (Intel Xeon), summing to 2.7 min.", "r²SCAN+rVV10 single point with band energies, 3 runs (8 atoms, 72 k-points): from 10 s (bands at 45 k-points) to 24 s (bands at 226 k-points) on 16 vCPUs (Intel Xeon), summing to 44 s.", "r²SCAN+rVV10+SOC single point with band energies, 2 runs (8 atoms, 45 k-points): 21 s (bands at 15 k-points) and 23 s (with a search for the band edges over many further k-points) on 16 vCPUs (Intel Xeon).", "Together these used 83 vCPU-minutes."]}}